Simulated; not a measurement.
{"formula": "Sr2GaGeN", "space_group": "P2_1/m", "property": "lattice thermal conductivity", "of": {"temperature_K": 600}, "method": {"name": "the phonons' Boltzmann equation with three-phonon, four-phonon and isotope scattering, and wave-like tunnelling between branches, on forces from r²SCAN", "program": "The DFT code, phono3py 4.13 and FourPhonon 1.3, with our own scripts for the force constants", "known_error": "In our test of r²SCAN near 300 K on 7 crystals with such strongly damped phonons, it was typically a factor of 1.4 from the measured value, and mostly too low."}, "notes": ["The crystal is taken as perfectly ordered, and any mixing of its elements on one kind of site, as in a solid solution, would usually lower the conductivity, and greatly if their masses differ widely.", "The conductivity is a mean over directions, for the perfect lattice as it is at 0 K, whether or not that survives to this temperature.", "The force constants were fitted to the forces in 142 randomly displaced supercells, without the long-range forces of Born charges, for which the crystal's gap in r²SCAN is too narrow.", "The strongest bonds set the cubic forces' share, which says little of a loosely held atom.", "The carriers' medians are weighted by the heat that each mode carries, and that of the free path needn't be the product of the other two. These medians follow whichever modes still carry the heat, so more scattering can raise them.", "The carriers' speed along a direction is only its part that way, and the figures that name no direction are of the mean.", "Branches are counted from the lowest at each wavevector.", "The phonons' mesh has 945 wavevectors, and a listed mode's share of the heat is that of all its equivalent wavevectors together. The modes nearest Γ also stand for the longer waves that the mesh misses, so their shares, and those of the lowest frequencies, depend on the mesh.", "Tunnelling between branches is in the conductivity, and is left out of the shares of the heat and of the medians.", "The grains' walls are taken to scatter every phonon. The values by axis within one grain have the bulk crystal's tunnelling.", "An element's sites are numbered in the order in which the structure lists them.", "Wavevectors q are in the reciprocal axes of the conventional cell."], "caution": "Some of these results are doubtful; see the notes after them.", "values": {"conductivity_W_per_m_K": 1.9, "conductivity_by_axis_W_per_m_K": {"a": 1.7, "b": 2.6, "c": 1.2}, "principal_conductivities_W_per_m_K": [1.2, 1.9, 2.6], "isotopically_pure_conductivity_W_per_m_K": 1.9, "conductivity_in_100_nm_grains_W_per_m_K": 1.5, "conductivity_by_axis_within_one_100_nm_grain_W_per_m_K": {"a": 1.3, "b": 2.2, "c": 0.95}, "frequency_below_which_heat_is_carried_in_100_nm_grains_cm-1": {"50%": 60, "90%": 114}, "percent_of_heat_by_the_lowest_three_branches_in_100_nm_grains": 68, "lattice_thermal_diffusivity_mm2_per_s": 1.1, "isochoric_heat_capacity_MJ_per_m3_K": 1.73, "heat_carriers": {"median_free_path_nm": 15, "median_speed_km_per_s": 2.4, "median_lifetime_ps": 5.7, "percent_of_heat_capacity_that_carries_half_the_heat": 1.3}, "heat_carriers_along_the_best_direction": {"median_speed_km_per_s": 1.7, "median_lifetime_ps": 4.8, "percent_of_heat_capacity_that_carries_half_the_heat": 1.5}, "heat_carriers_along_the_worst_direction": {"median_speed_km_per_s": 1.7, "median_lifetime_ps": 7.9, "percent_of_heat_capacity_that_carries_half_the_heat": 0.38}, "frequency_below_which_heat_is_carried_cm-1": {"50%": 53, "90%": 105}, "percent_of_heat_by_frequency_cm-1": {"0 to 20": 7, "20 to 40": 28, "40 to 60": 22, "60 to 80": 20, "80 to 100": 11, "100 to 120": 4, "120 to 140": 2, "over 140": 5}, "percent_of_heat_by_branch": {"1": 21, "2": 27, "3": 25, "4": 7, "5": 5, "6": 3, "7 to 30": 13}, "modes_that_carry_the_most_heat": [{"branch": 3, "at": "q = (0, 1/15, 0)", "equivalent_wavevectors": 2, "frequency_cm-1": 29, "speed_km_per_s": 5.1, "lifetime_ps": 25, "percent_of_heat": 2.6}, {"branch": 3, "at": "q = (0, 0, 1/7)", "equivalent_wavevectors": 2, "frequency_cm-1": 25, "speed_km_per_s": 4.5, "lifetime_ps": 28, "percent_of_heat": 2.2}, {"branch": 2, "at": "q = (0, 1/15, 1/7)", "equivalent_wavevectors": 4, "frequency_cm-1": 24, "speed_km_per_s": 2.9, "lifetime_ps": 34, "percent_of_heat": 2.0}, {"branch": 3, "at": "q = (1/9, 1/15, 0)", "equivalent_wavevectors": 4, "frequency_cm-1": 38, "speed_km_per_s": 4.7, "lifetime_ps": 13, "percent_of_heat": 1.9}, {"branch": 1, "at": "q = (1/9, 0, 0)", "equivalent_wavevectors": 2, "frequency_cm-1": 15, "speed_km_per_s": 2.7, "lifetime_ps": 59, "percent_of_heat": 1.7}, {"branch": 3, "at": "q = (1/9, 0, 0)", "equivalent_wavevectors": 2, "frequency_cm-1": 27, "speed_km_per_s": 4.7, "lifetime_ps": 18, "percent_of_heat": 1.6}, {"branch": 3, "at": "q = (1/9, 0, −1/7)", "equivalent_wavevectors": 2, "frequency_cm-1": 28, "speed_km_per_s": 4.3, "lifetime_ps": 21, "percent_of_heat": 1.6}, {"branch": 2, "at": "q = (1/9, 1/15, −1/7)", "equivalent_wavevectors": 4, "frequency_cm-1": 25, "speed_km_per_s": 2.8, "lifetime_ps": 24, "percent_of_heat": 1.3}], "heat_capacity_weighted_anharmonic_linewidth_percent_of_frequency": 4.3, "cubic_forces_at_classical_thermal_displacements_percent_of_harmonic": 26, "four_phonon_percent_of_heat_carrying_phonons_scattering": 13, "tunnelling_percent_of_conductivity": 9}, "structure": {"cell": {"a": 6.915, "b": 4.065, "c": 8.772, "beta": 108.63}, "sites": [["Sr", "2e", 0.1871, 0.25, 0.3776], ["Sr", "2e", 0.2016, 0.25, 0.9661], ["Ga", "2e", 0.5351, 0.25, 0.7533], ["Ge", "2e", 0.6747, 0.25, 0.2987], ["N", "2e", 0.8224, 0.25, 0.8293]], "relaxed_in": "r²SCAN", "starting_structure": "a calculated one from the Materials Project"}, "ground_state": {"method": "r²SCAN", "program": "dft", "energy_above_hull_meV_per_atom": 0, "magnetic_order": "none"}, "notes_on_the_results": {"notes": ["The direction of the lowest principal value lies 12° from c.", "The conductivity would be 18% higher without four-phonon scattering, and 1% lower in the relaxation-time approximation.", "Our own correction for the longest sound waves, which phono3py's mesh samples poorly, gives 10% of the conductivity.", "Tunnelling isn't calculated again for the mean values without four-phonon scattering, with one isotope of each element and in grains, but is held at 0.17 W/(m K).", "By the fitted force constants, the lowest optical mode at Γ is 68 cm⁻¹, with 47% of its kinetic energy on Sr (37% on Sr1), 38% on Ga and 14% on Ge; and the lowest mode of the waves that double the cell, at q = (0, 0, 1/2), is 42 cm⁻¹, moving the atoms mostly along a, with 49% of its kinetic energy on Sr (34% on Sr2 and 15% on Sr1), 26% on Ga and 21% on Ge.", "At 600 K its phonons are strongly damped. Heat then also shifts their frequencies, which is left out, and can change the value by a third or more.", "A separate calculation of its harmonic spectrum, by frozen waves, found no imaginary mode at its own wavevectors.", "The remaining notes are on the crystal's structure and ground state.", "In r²SCAN, a gap as narrow as this crystal's is often half the real one, or less."]}, "run_times": {"this_property": ["Drawing of randomly displaced supercells: 2 s on 4 vCPUs (Intel Xeon).", "r²SCAN single point, 146 runs: from 16 s (30 atoms, 24 k-points) to 72 s (50 atoms, 40 k-points) on 16 vCPUs (AMD EPYC), summing to 70 min.", "phono3py and FourPhonon, phonon Boltzmann transport with three-phonon scattering and randomly sampled four-phonon processes, after a fit of force constants to given forces (10 atoms, 945 three-phonon q-points): 5.9 min on 16 vCPUs (Intel Xeon).", "Together these used 20 vCPU-hours."]}}